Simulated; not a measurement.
{"formula": "TlZnRuCl6", "space_group": "P312", "property": "refractive index and optical absorption", "method": {"name": "r²SCAN+rVV10 by independent particles, moved to HSE06's gap, without excitons, local fields, phonons or spin–orbit coupling", "program": "dft", "known_error": "We have no test on magnets, and in our tests on 54 other crystals with direct gaps over 1.2 eV, it missed the refractive index measured below the gap by 3% on average."}, "notes": ["Spin–orbit coupling, which is left out, may change the gap and this spectrum.", "The onsets share the error of HSE06's gap. In our one test on a magnet of a 4d or 5d metal HSE06's gap was about 2 eV wider than the measured one, and in 44 magnetic insulators of 3d metals it missed by 0.7 eV on average.", "The remaining notes are on the crystal's structure and ground state.", "Without a U, the gap in r²SCAN+rVV10 of a compound with moments on an open d shell can be several times too narrow.", "The magnetic orders were compared without spin–orbit coupling, which is strong on Ru, and can change which is lowest.", "r²SCAN+rVV10 can choose the wrong magnetic order, or give one to a crystal that really has none."], "caution": "Some of these results are doubtful; see the notes after them.", "structure": {"cell": {"a": 6.238, "c": 6.991}, "sites": [["Tl", "1a", 0, 0, 0], ["Zn", "1d", "1/3", "2/3", 0.5], ["Ru", "1f", "2/3", "1/3", 0.5], ["Cl", "6l", 0.3733, 0.0105, 0.3044]], "relaxed_in": "r²SCAN+rVV10", "starting_structure": "a calculated one from the Alexandria database"}, "values": {"refractive_index_at_long_wavelengths": 2.02, "electronic_permittivity": 4.07, "refractive_index_at_589_nm": 2.24, "refractive_index_at_589_nm_by_polarisation": {"across c": 2.31, "along c": 2.15}, "birefringence_at_long_wavelengths": 0.06, "birefringence_at_589_nm": 0.284, "abbe_number": null, "onset_of_direct_absorption_at_1_per_μm_eV": 1.89, "onset_above_band_gap_eV": 0.0, "onset_of_direct_absorption_at_10_per_μm_eV": 2.1, "direct_absorption_at_589_nm_per_μm": 10, "efficiency_of_an_ideal_solar_cell_0.5_μm_thick_by_direct_absorption_percent": 19.9}, "ground_state": {"method": "r²SCAN+rVV10", "program": "dft", "energy_above_hull_meV_per_atom": 52, "magnetic_order": "antiferromagnetic", "kind_of_order_is_decided_in_this_method": false}, "notes_on_the_results": {"notes": ["Every transition is moved up by 1.37 eV, which makes the least direct gap 1.89 eV, as in HSE06. That is also its band gap.", "The transition across r²SCAN+rVV10's least direct gap is forbidden or nearly so: its Kane energy 2|p|²/m is under 0.01 eV. No transition at that point up to 3.0 eV higher has a mean Kane energy of 1 eV.", "Some polarisation reaches 1 per μm at 1.89 eV, and at 2.17 eV all of them do, a spread of 0.29 eV. By axis, it is first reached at 1.89 eV across c and 2.17 eV along c.", "Up to 9 eV, the mean ε₂, smoothed by 0.1 eV, has peaks of 1.5 at 2.2 eV, 1.3 at 4.5 eV, 3.8 at 6.1 eV and 5.4 at 7.2 eV.", "Light of 589 nm lies above the direct gap, so the index there is the real part of a complex one, which we haven't tested and which can change fast with the wavelength. The mean index doesn't rise from 656 nm to 486, where it is 2.29 and 1.91, so it has no Abbe number.", "Sunlight (AM1.5G) offers 17.3 mA/cm² above the band gap of 1.89 eV, of which a film 500 nm thick on a mirror, with no reflection at its front, absorbs 13.7. With only the radiative loss of a perfect absorber with that gap, a film's efficiency would be 19.9%. That is as uncertain as the absorption near the edge.", "The shift exceeds the gap that it corrects, so the strength of the absorption near the edge is uncertain. Where that absorption is strong, the index is uncertain too, even at long wavelengths. In a magnet one shift for all transitions is crude, and those within an ion's own shell, which colour many such crystals, are missing. Its magnetic order, with its orbitals, has less symmetry than the given structure, and so adds to any difference between polarisations. Domains, or warmth, would average that part out. With Tl, spin–orbit coupling could lower the edge by anything from almost nothing to about 1.2 eV, and no value from this spectrum is corrected for that. If p, d or f levels of Tl form a band edge, spin–orbit coupling mixes them, which can brighten a weak or forbidden transition, though not one that parity forbids, and can shrink the spread between polarisations.", "The order of its spins splits polarisations that the given structure makes alike, so the spread of the onsets is unsure, and the birefringence may owe something to that order.", "The remaining notes are on the crystal's structure and ground state.", "The magnetic order is undecided, since the lowest states are too close to rank with confidence.", "A distortion to a lower symmetry strains the crystal by up to 0.8% and shifts atoms by up to 0.03 Å, which is averaged out in the structure that is given."]}, "run_times": {"this_property": ["HSE06 single point with band energies (18 atoms, 24 k-points, bands at 2 k-points, spin-polarised): 3.0 min on 16 vCPUs (Intel Xeon).", "r²SCAN+rVV10 single point with independent-particle optics (18 atoms, 96 k-points, 48-point k-mesh for the optics, 178 bands, k·p interpolation between the k-points, spin-polarised): 48 s on 16 vCPUs (AMD EPYC).", "r²SCAN+rVV10 single point with independent-particle optics (18 atoms, 96 k-points, 1 k-point for the optics, 38 empty bands, spin-polarised): 93 s on 16 vCPUs (Intel Xeon).", "Together these used 86 vCPU-minutes."]}}